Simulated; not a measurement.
{"formula": "Na2CoGeO4", "space_group": "Pc", "property": "relaxed structure and formation energy", "method": {"name": "r²SCAN+U (U = 2.3 eV on Co)", "program": "dft", "known_error": "On oxides and halides with a U in our tests, it missed measured formation enthalpies by 0.03 eV per atom and volumes by 1% on average. Its competing phases and elements may have used any of our builds. Put on one zero, their energies agreed within 0.13 meV per atom in nine of ten, but about one magnetic run in fifty ended in another state."}, "notes": ["A learned potential took the relaxation's first steps, and DFT finished it. No distortion of lower symmetry was looked for, except any that an order of spins or orbitals brings, so the crystal may be unstable against one.", "The hull is built from a list of measured and predicted phases of these elements, in the same method. Most of those were relaxed by a learned potential and then loosely by DFT, which in a few left the potential's cell as it was.", "The energies of the metals with a U, and of O₂, F₂ and Cl₂, each have a shift that is fitted to measured formation enthalpies.", "A label such as Na1 counts that element's sites, in the structure's order.", "The formation energy is relative to bcc Na, Co's fitted energy, diamond Ge and O₂'s fitted energy.", "In our tests on oxides, the gap in r²SCAN with a U missed measured ones by 0.5 eV on average, and was about as often too wide as too narrow.", "r²SCAN+U can choose the wrong magnetic order, or give one to a crystal that really has none."], "caution": "Some of these results are doubtful; see the notes after them.", "values": {"formation_energy_eV_per_atom": -1.839, "energy_above_hull_meV_per_atom": 0, "band_gap_eV": 2.33, "gap_is_direct": false, "least_direct_gap_eV": 2.57, "density_g_per_cm3": 3.75, "volume_Å3_per_atom": 13.35, "magnetic_order": "ferromagnetic", "kind_of_order_is_decided_in_this_method": false, "net_moment_μB_per_formula_unit": 3.0, "dimensions_of_bonding": 3, "is_polar": true, "nearest_neighbours_Å": {"Ge–O": 1.76, "Co–O": 1.96, "Na–O": 2.25}, "neighbours": {"Na1": "5 O (4 at 2.30 to 2.34 and 1 at 3.03 Å) [2 more O at 3.56 to 3.64 Å]", "Na2": "5 O (4 at 2.25 to 2.31 and 1 at 3.06 Å) [2 more O at 3.53 to 3.60 Å]", "Co": "4 O at 1.96 to 1.99 Å [CoO₄ tetrahedron, angles 106 to 114°]", "Ge": "4 O (2 at 1.76 and 2 at 1.77 Å) [GeO₄ tetrahedron]", "O1 and O4": "1 Ge at 1.76 Å, 1 Co at 1.96 to 1.98 Å (Ge–O–Co 124 to 125°) and 2 Na at 2.25 to 2.31 Å", "O2 and O3": "1 Ge at 1.77 Å, 1 Co at 1.97 to 1.99 Å (Ge–O–Co 124°) and 3 Na (2 at 2.28 to 2.34 and 1 at 3.03 to 3.06 Å)"}, "shortest_distances_of_other_pairs_Å": {"Na–Co": 3.23, "Na–Ge": 3.24, "Na–Na": 3.28, "Co–Ge": 3.28}, "lowest_mixture_of_other_formulas": [{"formula": "Na2GeO3", "space_group": "Cmc2_1", "share_of_atoms": 0.75, "formation_energy_eV_per_atom": -2.022, "structure_is_from": "the Materials Project"}, {"formula": "CoO", "space_group": "P6_3mc", "share_of_atoms": 0.25, "formation_energy_eV_per_atom": -1.233, "structure_is_from": "the Materials Project"}], "energy_above_that_mixture_meV_per_atom": -14}, "measured": ["Measured at an unlisted temperature: a = 5.325 Å, b = 5.603 Å, c = 8.934 Å and β = 126.58° (Doklady Akademii Nauk SSSR 242, 1070, 1978; COD 1530341). The relaxed volume is 0.2% smaller. In the measured cell, the relaxed fractional coordinates put every atom within 0.07 Å of its measured place.", "Measured: volume 13.38 Å³/atom (diffraction)."], "structure": {"cell": {"a": 5.318, "b": 5.614, "c": 8.913, "beta": 126.6}, "sites": [["Na", "2a", 0, 0.1773, 0], ["Na", "2a", 0.2577, 0.3216, 0.7552], ["Co", "2a", 0.7618, 0.3154, 0.2482], ["Ge", "2a", 0.5208, 0.1834, 0.5024], ["O", "2a", 0.1774, 0.2947, 0.2971], ["O", "2a", 0.4613, 0.1194, 0.0269], ["O", "2a", 0.6357, 0.3431, 0.7049], ["O", "2a", 0.825, 0.2059, 0.4776]], "relaxed_in": "r²SCAN+U (U = 2.3 eV on Co)", "before_relaxation": {"source": "a measured one from the Crystallography Open Database", "space_group": "Pc", "cell": {"a": 5.325, "b": 5.603, "c": 8.934, "beta": 126.58}, "sites": [["Na", "2a", 0, 0.1788, 0], ["Na", "2a", 0.2767, 0.3196, 0.7642], ["Co", "2a", 0.7662, 0.3145, 0.2504], ["Ge", "2a", 0.5272, 0.1845, 0.5053], ["O", "2a", 0.1808, 0.2953, 0.2986], ["O", "2a", 0.4679, 0.1182, 0.0275], ["O", "2a", 0.6406, 0.3453, 0.7033], ["O", "2a", 0.8275, 0.2075, 0.4771]]}}, "notes_on_the_results": {"notes": ["The lowest orders that were compared lie within 1 meV per magnetic atom of each other, so in this method the crystal would order only below about 10 K, if at all, unless other pairs of spins couple more strongly.", "Through its 5 O, each Na shares edges with 2 Na, 1 Co and 1 Ge, and corners with 4 Na (Na–O–Na 94 to 164°), 3 Co and 3 Ge. Through its 4 O, Co shares edges with 2 Na, and corners with 6 Na and 4 Ge. Through its 4 O, Ge shares edges with 2 Na, and corners with 6 Na and 4 Co.", "The CoO in the mixture lies 4 meV per atom below its usual form, which is in space group Fm-3m (COD 1533087).", "Another structure of this formula, one from the Materials Project in space group Pmn2_1, lies 28 meV per atom above the crystal.", "The relaxed crystal is itself among the listed phases, one from the Materials Project, and the Materials Project or the COD lists a sample in its space group.", "The magnetic order is undecided, since the lowest states are too close to rank with confidence.", "The gap depends on the order: in r²SCAN+U and on the same k-points, another state, with opposed spins and no net moment, has a gap that is 0.16 eV wider.", "Occupations of the d shells' natural orbitals, out of 1 for each spin, with U = 2.3 eV on Co: Co, majority 1.00 × 2, 0.99 × 3 and minority 1.00, 0.99, 0.10 × 2, 0.09.", "The electrons with a U may settle in several states, and this is the lowest that a search found in this cell.", "The band gap runs from the top of the valence bands at a point near k = (0.3, 0, 0.09) in the minority spin to the bottom of the conduction bands at Γ in the other. The least direct gap within one spin lies at Γ. Here k is in the reciprocal axes of the conventional cell."]}, "run_times": {"relaxation_and_ground_state": ["r²SCAN+U single point, 10 runs (16 atoms): from 19 s (24 k-points, spin-polarised, light settings) to 40 s (48 k-points, spin-polarised) on 4 vCPUs (AMD EPYC), summing to 4.9 min.", "r²SCAN+U single point, 14 runs (spin-polarised): from 13 s (16 atoms, 48 k-points, light settings) to 30 s (32 atoms, 96 k-points) on 16 vCPUs (AMD EPYC), summing to 4.1 min.", "r²SCAN+U search for the lowest filling of the orbitals, 2 runs (16 atoms, 12 k-points, spin-polarised, light settings): 21 to 39 s each on 4 vCPUs (AMD EPYC).", "r²SCAN+U relaxation (16 atoms, 48 k-points, spin-polarised, 5 steps): 19 s on 16 vCPUs (AMD EPYC).", "r²SCAN+U single point with band energies, 2 runs (16 atoms, 192 k-points, spin-polarised): 30 s (bands at 21 k-points) and 43 s (bands at 103 k-points) on 16 vCPUs (AMD EPYC).", "Together these used 1.9 vCPU-hours."]}}